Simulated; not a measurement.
{"formula": "Ba3Sr3As4P2", "space_group": "P-62m", "property": "large polarons", "method": {"name": "r²SCAN+rVV10, by Fröhlich's model and Feynman's solution of it, from the band masses, the Born charges and the vibrations at Γ, with the response to a field in r²SCAN", "program": "dft", "known_error": "In our tests on six simple semiconductors and halides, the electrons' coupling lay within 20% of the value that follows from measurements in five (listed by Devreese, arXiv:cond-mat/0004497) and was half of it in CuCl (whose measured phonon we took from memory), and holes, edges of d or f bands and compounds of Pb, Bi or Po weren't tested."}, "notes": ["Spin–orbit coupling is left out. Where an edge is made of the levels of As, other than s levels, it can change that carrier's mass severalfold, and the other values change with the mass.", "Masses are in electron masses, at the polar phonons' energy from each band edge, and α is the Fröhlich coupling. The model leaves out short-range forces, which can trap a carrier whatever its α."], "caution": "Some of these results are doubtful; see the notes after them.", "structure": {"cell": {"a": 8.37, "c": 6.387}, "sites": [["Ba", "3f", 0.3568, 0, 0], ["Sr", "3g", 0.6979, 0, 0.5], ["As", "4h", "1/3", "2/3", 0.3048], ["P", "2e", 0, 0, 0.1809]], "relaxed_in": "r²SCAN+rVV10", "starting_structure": "a calculated one from the Open Quantum Materials Database"}, "values": {"electron_frohlich_coupling": 0.897, "electron_polaron_binding_meV": 21, "electron_polaron_mass_m_e": 0.36, "hole_frohlich_coupling": 1.2, "hole_polaron_binding_meV": 28, "hole_polaron_mass_m_e": 0.87, "mean_longitudinal_polar_phonon_meV": 23}, "ground_state": {"method": "r²SCAN+rVV10", "program": "dft", "energy_above_hull_meV_per_atom": 19, "magnetic_order": "none"}, "notes_on_the_results": {"notes": ["ε∞ is 7.12 and ε₀ is 12.1, and 1/ε∞ − 1/ε₀, as a mean over directions, is 0.0578. The longitudinal polar modes that screen most lie between 20 and 28 meV.", "Electrons, at A: the conductivity mass is 0.29, and α uses ⟨√m⟩² = 0.40. Summed over the polar modes, α is 0.90, and with a mean phonon of 24 meV the length √(ħ/2mω) is 20.1 Å. The polaron is bound by 21.4 meV, and its mass is 0.36. With the band's anisotropy, the coupling is taken to add to the polaron's mass as α = 1.23 would in a round band. By direction and band, the masses run from about 0.12 to 0.98 or more, so one mass stands for them only roughly.", "Holes, at Γ: the conductivity mass is 0.69, and α uses ⟨√m⟩² = 0.72, over 2 bands. Summed over the polar modes, α is 1.20, and with a mean phonon of 23 meV the length √(ħ/2mω) is 15.0 Å. The polaron is bound by 28.4 meV, and its mass is 0.87.", "With so narrow a calculated gap, ε∞ and a light band's mass can be far off, and the polarons' values with them.", "The remaining notes are on the crystal's structure and ground state.", "At its size, the gap in r²SCAN+rVV10 is typically 20 to 40% too narrow, by our tests, and can be under half the real one."]}, "run_times": {"this_property": ["r²SCAN+rVV10 finite-difference Γ-point phonons with their ground state (12 atoms, 80 k-points): 61 s on 16 vCPUs (AMD EPYC).", "r²SCAN DFPT permittivity and Born charges with their ground state (12 atoms, 80 k-points, 252-point k-mesh for the density and further k-points of its own for the field's response): 62 s on 16 vCPUs (AMD EPYC).", "r²SCAN+rVV10 single point with band energies, 2 runs (12 atoms, 80 k-points, bands at 42 k-points): 7 to 13 s each on 16 vCPUs (AMD EPYC).", "Together these used 38 vCPU-minutes."]}}